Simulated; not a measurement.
{"formula": "NiPd3P2", "space_group": "Ibam", "property": "optical response and colour of a metal", "method": {"name": "r²SCAN", "program": "dft", "known_error": "In our tests on 21 metals, its reflectance near 633 nm missed the measured one by 4 percentage points in the median, but by 19 to 28 in copper, TiN and AuAl₂, and in an earlier test by 38 in VN."}, "notes": ["The spectrum is that of independent particles, without local fields or spin–orbit coupling. The free electrons' damping isn't calculated, but taken as 0.1 eV. The transitions between bands are smeared by 0.1 eV, and their lifetimes, which would smooth peaks and dips, are left out.", "A reflectance is a flat surface's at normal incidence, and the colour is that of its mirror reflection in daylight. They and ε are means over polarisations. The film is free-standing and has that mean ε, and the sunlight is AM1.5G. The sphere is far smaller than the wavelength, and a value for a range is a mean over photon energy.", "The lowest plasmon is taken as the first energy at which ε₁ rises through zero with an ε₂ under 2, or under 5 if that zero is sharp. The strongest peak of energy loss can lie far higher. Over 8 eV ε₁ often grazes zero, so the plasmon can be many eV wide, and another zero could have counted. Its energy hasn't been tested against measurement."], "structure": {"cell": {"a": 5.718, "b": 11.557, "c": 5.113}, "sites": [["Ni", "4a", 0, 0, 0.25], ["Pd", "4b", 0.5, 0, 0.25], ["Pd", "8j", 0.2048, 0.1877, 0], ["P", "8j", 0.2224, 0.8826, 0]], "relaxed_in": "r²SCAN", "starting_structure": "a calculated one from the Alexandria database"}, "values": {"unscreened_plasma_energy_of_free_electrons_eV": 4.05, "least_unscreened_plasma_energy_over_polarisations_eV": 3.44, "polarisation_of_plasmon_and_onset": "along a", "lowest_plasmon_eV": 17.79, "interband_onset_eV": null, "reflectance_percent": {"450 nm": 40, "550 nm": 43, "633 nm": 49, "650 nm": 50}, "permittivity_at_633_nm": {"ε1": -1.3, "ε2": 13}, "interband_ε2": {"0.5 eV": 69, "0.75 eV": 36, "1 eV": 23, "1.25 eV": 20, "1.5 eV": 20, "2 eV": 12, "3 eV": 12, "5 eV": 7.6}, "plasmonic_quality_−ε1/ε2_at_633_nm": 0.1, "colour_CIELAB": {"L*": 72, "a*": 4, "b*": 4, "C*": 6}, "sunlight_absorbed_by_an_opaque_piece_percent": 44, "daylight_through_a_10_nm_film_percent": 38, "width_of_hyperbolic_range_eV": 0.0, "absorption_of_a_small_sphere_in_water_um2_per_um3": {"400 to 700 nm": 18, "700 to 1350 nm": 6.9}, "mean_interband_ε2_from_800_to_2500_nm": 30}, "ground_state": {"method": "r²SCAN", "program": "dft", "energy_above_hull_meV_per_atom": 79, "magnetic_order": "none"}, "notes_on_the_results": {"notes": ["The free electrons' plasma energy is 4.05 eV (4.9 along a, 3.7 along b and 3.4 along c). The plasmon is given for light polarised along a, where the crystal conducts best. That polarisation's ε₁ first rises through zero at 2.25 eV, but with an ε₂ of 8.3 that is too damped to count as a plasmon. The lowest zero that is sharp, or has little loss, is the plasmon at 17.79 eV.", "Up to 8 eV, the mean ε₂ of the transitions between bands has a local peak of 13 at 3.2 eV. For light polarised along a, the ε₂ of the transitions between bands is already over 1 at 0.3 eV, the lowest energy that is looked at, so no onset is given. A clear window, in which it stays under 1 just above the plasmon, is looked for only where the plasmon lies under 5 eV.", "At 633 nm, by axis, ε is −3.2 + 9.5i along a, −4.3 + 17i along b and 3.6 + 11i along c. Depending on the polarisation, it reflects 50% along a, 56% along b and 40% along c, a contrast of 17 points by the unrounded values.", "The absorption of a small sphere of it in water has no strong, clear peak between 0.5 and 5 eV, but rises to 63 μm² per μm³ by 5 eV. The sphere's plasmon needs ε₁ near −3.5 and a small ε₂.", "From 1.69 eV to 2.67 eV, ε₁ is negative for one polarisation and positive for another, and that is the widest of several such stretches. But to count as hyperbolic it has to be larger in size than ε₂ in both, and no such range is 0.05 eV wide. Within that stretch it comes nearest at 1.97 eV, where ε is −3.0 + 9.4i along a, −4.3 + 17i along b and 3.7 + 11i along c."]}, "run_times": {"this_property": ["r²SCAN single point with independent-particle optics (12 atoms, 360 k-points, 180-point k-mesh for the optics, 176 bands, k·p interpolation between the k-points): 4.3 min on 4 vCPUs (Intel Xeon)."]}}